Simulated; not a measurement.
{"formula": "Sr3Pd7Au2", "space_group": "R-3m", "property": "plasma frequency and Fermi velocity", "method": {"name": "r²SCAN", "program": "The DFT code and BoltzTraP2 26.3.1", "known_error": "In our tests on 28 metals, its plasma frequencies missed the measured ones by 13% in the median and were mostly too high, most of all in the magnets Fe and FeSn, at 1.7 and 2.6 times the measured."}, "notes": ["BoltzTraP2 interpolated the bands from 266 irreducible k-points. The sums over the Fermi surface are at 300 K, without spin–orbit coupling. The plasma frequency is Drude's, unscreened. All electrons are taken to have one mean free path λ, which isn't calculated. Correlations that make electrons heavier are left out."], "structure": {"cell": {"a": 5.537, "c": 26.962}, "sites": [["Sr", "3a", 0, 0, 0], ["Sr", "6c", 0, 0, 0.1399], ["Pd", "3b", 0, 0, 0.5], ["Pd", "18h", 0.1662, 0.8338, 0.2493], ["Au", "6c", 0, 0, 0.3329]], "relaxed_in": "r²SCAN", "starting_structure": "a calculated one from the Alexandria database"}, "values": {"plasma_frequency_eV": 2.84, "rms_fermi_velocity_1e5_m_per_s": 3.81, "resistivity_times_mean_free_path_1e-16_ohm_m2": 25.2, "lowest_plasma_frequency_eV": 2.7, "highest_plasma_frequency_eV": 2.91, "resistivity_times_mean_free_path_along_best_axis_1e-16_ohm_m2": 23.6, "resistivity_times_mean_free_path_along_worst_axis_1e-16_ohm_m2": 29.1}, "ground_state": {"method": "r²SCAN", "program": "dft", "energy_above_hull_meV_per_atom": 0, "magnetic_order": "none"}, "notes_on_the_results": {"notes": ["The plasma frequency is 2.91 eV in the ab plane and 2.70 along c, with a root mean square of 2.84. On their own k-mesh, these sums have 0.42 states per eV and atom at the Fermi level.", "The resistivity times λ is 23.6 × 10⁻¹⁶ Ω m² in the ab plane and 29.1 along c, with a harmonic mean of 25.2."]}, "run_times": {"this_property": ["r²SCAN single point with band energies (12 atoms, 196 k-points, bands at 42 k-points): 24 s on 4 vCPUs (AMD EPYC).", "r²SCAN single point with band energies, 4 runs (12 atoms, 196 k-points): from 13 s (bands at 98 k-points) to 34 s (bands at 320 k-points) on 16 vCPUs (AMD EPYC), summing to 1.7 min.", "BoltzTraP2, band interpolation and Boltzmann transport, 3 runs (12 atoms, 7 bands): from 3 s (42 irreducible k-points) to 4 s (266 irreducible k-points) on 4 vCPUs (AMD EPYC), summing to 11 s.", "Together these used 29 vCPU-minutes."]}}